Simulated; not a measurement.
{"defect": "Ga in place of Al", "place": "1.2 Å into the amorphous Al₂O₃ from interface 2, amorphous InGa₃Zn₂O₈ over amorphous Al₂O₃", "stack": "amorphous Al₂O₃ on amorphous InGa₃Zn₂O₈", "series": ["Ga on the Al site of amorphous Al₂O₃ in a stack of amorphous Al₂O₃ on amorphous InGa₃Zn₂O₈, by its depth at interface 2, amorphous InGa₃Zn₂O₈ over amorphous Al₂O₃"], "model": "The clean cell has 270 atoms and is 11.0 × 11.0 Å in the plane. It repeats 14 Å of amorphous InGa₃Zn₂O₈ and 11 Å of amorphous Al₂O₃, with no vacuum. The periodic stack has 14 Å of amorphous InGa₃Zn₂O₈ and 11 Å of amorphous Al₂O₃, with two abrupt interfaces and no hydrogen. Both glasses were melted and quenched together, with walls to keep their cations from mixing, on the learned potential NEP89, and then annealed on the learned potential PET-MAD, while a restraint kept the layers from polarising along the normal. This one was chosen from 8 that r²SCAN relaxed, by their energies, gaps, built-in fields and odd coordinations. It was quenched as InGaZnO₄, and Ga then replaced half of the In, evenly in depth and on the sites with fewer neighbours. r²SCAN aged it by keeping whichever of 1022 local disturbances lowered it, and relaxed its atoms and its period at a fixed area. The glass rearranged on that replacement, with atoms moving by up to 2.2 Å, so a site may have other neighbours than in the InGaZnO₄ stack. It is one model of many possible local structures.", "method": "Plane-wave PAW DFT in our DFT code, with waves that fade out about a cutoff of 510 eV and end at 561, the one k-point (¼, ¼, ¼) and 0.01 eV of Gaussian smearing. The meta-GGA r²SCAN and the screened hybrid HSE06 each relaxed all the atoms, at a fixed lattice. The learned potential PET-MAD, which knows no charge, relaxed 50 starts near this site and proposed 14 forms. Rough neutral single points, and then the relaxed states' orbitals, suggested which charges could be stable with the Fermi level between about 0.0 and 4.5 eV on HSE06's scale below. No charge past ±4 was tried, nor past ±2 in a cell that differs from the clean one only by an O atom or an added H. r²SCAN relaxed the likeliest forms, and some that were built by rule, with the charge +2, +1, 0 or −1. In each charge that it held, it also relaxed any new form among the lowest two that another learned potential found from those forms and 32 or more distortions. That search had two rounds, whose starts and forms are counted together, repeats included. The second had more and other distortions, and handed up to twice as many forms to r²SCAN. HSE06 relaxed the lowest of them and further starts, with the charge 0 or −1. Each charge's lowest state was then solved again, in every functional, with a free spin and a search for lower electronic states. A charge counts only if it stays at the defect. Its periodic images are removed by this study's own solution of Komsa and Pasquarello's model, with a Gaussian charge and a fitted dipole between layers of calculated permittivity, lined up at the far atoms. As a check, HSE06 relaxed each state again in a cell of twice the area, without that search. A layer's band edges are calculated apart, in the same functional on a k-mesh, and lined up by the potential at its inner atoms. They are the bulk material's, and lack a thin layer's confinement, though a monolayer's are those of the lone sheet. A crystal's have r²SCAN's shift from spin–orbit coupling, which nothing else has, and a glass's lie in the tails of its bands. No energy has vibrations or temperature.", "known_errors": "Against 10 measured levels of dangling bonds at Si and SiC under SiO₂, HSE06 was 0.58 eV off on average (28% of the gap). That failed our check, as it did no better between like cases than predicting no change. On Si its +1/0 levels were on average 0.31 eV too low (28%), and its 0/−1 levels 0.13 eV too high (12%). On SiC those of a C adatom over a second-layer C, which may not be the measured centre, were 2.01 eV too high (62%). Against 46 measured levels of main-group defects in bulk crystals, placed in the middle of such stacks' channels, HSE06 gave a value for 43, and was 0.13 eV off on average (7% of the gap). That missed our marks, but beat predicting no change between like cases. Against 24 measured levels of transition metals placed likewise, HSE06 was 0.18 eV off on average (13% of the gap). That passed our check. Against 9 measured levels in insulators, which are less surely assigned, HSE06 gave a value for 7, and was 0.54 eV off on average (8% of the insulator's calculated gap), mostly too low. That missed our marks, but beat predicting no change between like cases. Against 36 measured valence offsets at insulators, HSE06 was 0.73 eV off on average (36% of their size), mostly too low. That missed our marks, but beat predicting no change between like cases. HSE06's isotropic hyperfine couplings were a median of 22% from 9 measured ones. That missed our marks, but beat predicting no change between like cases. A 4×4 k-mesh moved r²SCAN's formation energies of seven defects by up to 0.03 eV (about 1%) in a stack on Si that is 12 Å wide, and a Si vacancy's by 0.18 eV (about 5%) in one of 11 Å. The search for forms had one round unless the method says two, and it can miss a lower one, above all in a glass. After one round, a harder search put some charge over 0.1 eV lower in r²SCAN in 18 of 70 random defects, by 0.55 eV on average (19% of those formation energies) and up to 1.3. After two, a third round did so in 8 of 50 others, by 0.47 eV on average (23% of those formation energies) and up to 1.0. A state with fewer than two unpaired electrons had our DFT code's light search for lower electronic states, and its standard one lowered none of 180 such states. In 139 defects, VASP's r²SCAN levels on the same structures differed by 0.02 eV on average (0.8% of the first layer's HSE06 gap).", "notes": ["In HSE06 these atoms have left their sites in the clean stack, by up to 1.6 Å: in charge 0, Zn48. The energies and levels of such a charge include that rearrangement.", "In HSE06's charge 0 the stack has rebonded well beyond the defect, and an atom over 5 Å away has moved by over 1 Å. Its energy and levels include that rearrangement.", "None of the other charges that were tried gave HSE06 a deep level in that range. This cell can't show a shallow level.", "The defect may have further levels in its own layer's wider gap, since a charge whose orbital lies in the bands of amorphous InGa₃Zn₂O₈ can't be kept on it here.", "In HSE06 the valence band of amorphous Al₂O₃ reaches into the gap of amorphous InGa₃Zn₂O₈, to 0.35 eV, so a level or a Fermi level under that lies in that band."], "conventions": "Edges, levels and orbitals count from each functional's own valence edge of amorphous InGa₃Zn₂O₈, where that layer comes nearest to the defect. A formation energy has the Fermi level there, and exchanges atoms with α-Ga and fcc Al. A solid element has its r²SCAN structure, a dense k-mesh, and no spin unless it's Cr, Mn, Fe, Co or Ni. A hybrid's energy for a metal is a doubtful zero, as the program often warned there of an unstable state, and its search lowered Co and Ni by 0.1 to 0.3 eV an atom. Atoms keep their numbers in the clean stack. The near atoms' places count from the defect's centre, with z across the layers. Each is at its periodic image nearest that, so a bond may cross the cell's edge. An IAO charge is an atom's charge in our DFT code's intrinsic atomic orbitals.", "the_site_in_the_clean_stack_in_HSE06": {"atoms": [{"atom": "Al170", "bonds_angstrom": ["O 1.723", "O 1.750", "O 1.765", "O 1.780"], "bond_angles_degrees": [94.8, 100.0, 102.8, 113.4, 119.6, 127.5], "iao_charge": 1.29}]}, "band_edges_eV": {"HSE06": {"amorphous InGa₃Zn₂O₈": {"valence": 0.0, "conduction": 2.86}, "amorphous Al₂O₃": {"valence": 0.35, "conduction": 5.79}}, "HISS": {"amorphous InGa₃Zn₂O₈": {"valence": 0.0, "conduction": 3.81}, "amorphous Al₂O₃": {"valence": 0.31, "conduction": 6.82}}, "TASK": {"amorphous InGa₃Zn₂O₈": {"valence": 0.0, "conduction": 2.71}, "amorphous Al₂O₃": {"valence": 0.25, "conduction": 6.37}}, "r²SCAN": {"amorphous InGa₃Zn₂O₈": {"valence": 0.0, "conduction": 1.71}, "amorphous Al₂O₃": {"valence": 0.32, "conduction": 4.69}}}, "lowest held charges as the Fermi level rises through the gap of amorphous InGa₃Zn₂O₈": {"HSE06": ["0"], "HISS": ["0"], "TASK": ["0"], "r²SCAN": ["0"]}, "charge_states": [{"charge": "0", "formation_energy_eV": {"HSE06": 2.84, "HISS": 2.91, "r²SCAN": 2.99}, "in_HSE06": {"net_spin_moment_mu_B": 0, "atoms": [{"atom": "Ga271", "bonds_angstrom": {"O269": 1.888, "O69": 1.906, "O93": 1.953, "O252": 2.014, "O97": 2.056, "O222": 2.128}, "iao_charge": 1.1}, {"atom": "Ga32", "bonds_angstrom": {"O257": 1.856, "O256": 1.869, "O80": 1.879, "O209": 1.881}, "bond_angles_degrees": [80.8, 96.3, 101.1, 120.3, 127.0, 132.8], "iao_charge": 1.14, "iao_charge_in_the_clean_stack": 1.13}, {"atom": "O135", "bonds_angstrom": {"Al181": 1.753, "Ga34": 1.925, "Ga5": 2.002}, "bond_angles_degrees": [92.2, 131.6, 135.3], "iao_charge": -0.84, "iao_charge_in_the_clean_stack": -0.84}, {"atom": "Ga34", "bonds_angstrom": {"O67": 1.793, "O256": 1.833, "O121": 1.916, "O135": 1.925}, "bond_angles_degrees": [83.8, 93.8, 103.9, 111.0, 115.9, 131.2], "iao_charge": 1.05, "iao_charge_in_the_clean_stack": 1.02}, {"atom": "O195", "bonds_angstrom": {"Ga24": 1.871, "Zn50": 1.878, "Zn42": 2.125}, "bond_angles_degrees": [90.7, 96.9, 103.8], "iao_charge": -1.06, "iao_charge_in_the_clean_stack": -0.97}, {"atom": "Ga35", "bonds_angstrom": {"O109": 1.807, "O231": 1.811, "O126": 1.871, "O91": 1.962}, "bond_angles_degrees": [84.9, 89.4, 97.2, 111.4, 124.1, 138.1], "iao_charge": 1.04, "iao_charge_in_the_clean_stack": 1.03}, {"atom": "O256", "bonds_angstrom": {"Ga34": 1.833, "Ga32": 1.869, "Zn42": 2.009}, "bond_angles_degrees": [108.3, 115.1, 115.2], "iao_charge": -0.89, "iao_charge_in_the_clean_stack": -0.87}, {"atom": "Zn46", "bonds_angstrom": {"O65": 1.942, "O114": 1.974, "O92": 2.017, "O136": 2.297}, "bond_angles_degrees": [74.6, 83.6, 112.2, 115.4, 116.6, 131.1], "iao_charge": 1.55, "iao_charge_in_the_clean_stack": 1.54}], "new_bonds_angstrom": {"In33–O75": 2.43, "Ga34–O135": 1.93, "Zn42–O195": 2.12, "Zn45–O121": 2.26, "Zn46–O136": 2.3, "Zn48–O265": 2.02, "O69–Ga271": 1.91, "O93–Ga271": 1.95, "O97–Al187": 1.88, "O97–Ga271": 2.06, "O222–Ga271": 2.13, "O252–Ga271": 2.01, "O269–Ga271": 1.89}, "broken_bonds_angstrom": {"Ga32–O135": 2.86, "Ga34–O195": 2.46, "Ga35–O256": 2.64, "Zn46–O77": 2.52, "Zn48–O93": 4.7, "Al165–O222": 2.76, "Al187–O249": 2.33}, "largest_move_of_a_host_atom_angstrom": {"within 5 Å": 1.32, "beyond": 1.6}, "included_correction_for_periodic_images_eV": 0.0, "near_atoms_angstrom": {"Ga271": [0.0, 0.0, 0.0], "O269": [0.71, -0.38, -1.71], "O69": [1.36, 0.95, 0.94], "O93": [-1.26, 0.62, 1.35], "O252": [0.58, -1.64, 1.02], "O97": [-1.67, -1.07, -0.53], "O222": [-0.77, 1.61, -1.17], "Al162": [0.28, 1.31, -2.55], "Ga9": [-2.53, -0.72, 1.26], "In26": [0.06, 1.76, 2.47], "In27": [2.57, -0.64, 1.51], "Al165": [-2.09, -0.57, -2.23], "Zn51": [-0.25, -1.38, 2.93], "Al177": [-1.49, 3.04, -0.55], "Al144": [1.49, -1.42, -2.84], "O123": [2.04, 1.82, -2.21], "O214": [-0.58, 3.37, 0.94], "O92": [-3.28, -2.58, 0.72], "O80": [1.55, 3.34, 2.48], "O257": [3.85, 0.92, 2.28], "O209": [3.04, 3.54, 0.55], "Ga32": [3.3, 2.69, 2.21], "Al181": [-4.16, 3.64, 0.88], "Ga5": [-5.33, 0.6, 2.11], "O135": [-4.85, 2.54, 2.07], "Zn46": [-3.64, -4.27, 1.76], "O114": [-3.05, 4.87, 1.46], "O121": [-4.79, 0.84, 3.98], "O256": [4.13, 3.23, 3.8], "O136": [5.35, -3.71, 0.79], "O67": [-3.67, 3.63, 4.52], "Zn42": [3.16, 2.72, 5.48], "O109": [3.45, -5.23, 3.07], "Ga34": [-5.12, 2.72, 3.97], "O65": [-4.63, -4.08, 3.42], "O126": [2.91, -3.94, 5.44], "Ga35": [3.98, -5.33, 4.79], "O91": [3.07, 4.58, 6.16], "O195": [5.12, 2.81, 6.3], "Zn50": [4.86, 1.51, 7.63], "O231": [-5.48, -5.48, 5.73], "Ga24": [4.71, 4.42, 7.17]}}, "change of HSE06's formation energy in a cell of twice the area, eV": 0.12, "higher_forms_without_the_electronic_search": {"HSE06": [{"eV_higher": 0.17, "net_spin_moment_mu_B": 0, "new_bonds_angstrom": {"O69–Ga271": 1.81, "O97–Al187": 1.99, "O97–Ga271": 1.89, "O252–Ga271": 1.85, "O269–Ga271": 1.79}, "broken_bonds_angstrom": {"Al187–O249": 2.42}}], "r²SCAN": [{"eV_higher": 0.06, "net_spin_moment_mu_B": 0, "new_bonds_angstrom": {"O69–Ga271": 1.81, "O97–Al187": 1.98, "O97–Ga271": 1.9, "O252–Ga271": 1.86, "O269–Ga271": 1.79}, "broken_bonds_angstrom": {"Al187–O249": 2.43}}]}}], "to_add_to_HSE06's_formation_energies_eV": {"with Al from amorphous Al₂O₃ that is in equilibrium with the element O": -7.49}, "charges_tried_and_not_held": {"HSE06": {"−1": "an electron lay in the stack's own empty states, wholly or in part"}, "r²SCAN": {"+2": "a hole lay in the stack's own filled states, wholly or in part", "+1": "the charge or a change of bonds went elsewhere in the stack", "−1": "an electron lay in the stack's own empty states, wholly or in part"}}, "agreement_of_the_functionals": {"formation_energies_of_one_sign": "1 of 1"}, "run_times": ["r²SCAN relaxation in our DFT code, 10 runs (270 atoms): 85 to 1,328 s each on 16 vCPUs (AMD EPYC, Intel Xeon).", "search of the defect's forms with the learned potential PET-MAD, 2 runs (270 atoms): 377 to 394 s each on 16 vCPUs (AMD EPYC).", "r²SCAN single point with a search for lower states in our DFT code, 2 runs (270 atoms): 137 to 197 s each on 16 vCPUs (AMD EPYC).", "r²SCAN rough single points on the proposed forms in our DFT code, 2 runs (270 atoms): 93 to 171 s each on 16 vCPUs (AMD EPYC, Intel Xeon).", "relaxations with a learned potential, and not DFT, 2 runs (270 atoms): 6 to 18 s each on one shared H100.", "r²SCAN relaxation in our DFT code, 2 runs (270 atoms): 17 to 25 s each on one H100.", "HSE06 relaxation in our DFT code, 2 runs (270 to 540 atoms): 25 to 29 s each on one H200.", "HSE06 single point with a search for lower states in our DFT code, 2 runs (270 atoms): 588 to 803 s each on 32 vCPUs (AMD EPYC).", "HSE06 relaxation in our DFT code, 4 runs (270 to 540 atoms): 16 to 46 s each on one H100.", "HISS single point with a search for lower states in our DFT code, 2 runs (270 atoms): 559 to 652 s each on 32 vCPUs (AMD EPYC).", "TASK single point with a search for lower states in our DFT code, 2 runs (270 atoms): 145 to 159 s each on 16 vCPUs (AMD EPYC)."]}